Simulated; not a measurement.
{"formula": "Ni0.917Ca0.083Nb2O6", "space_group": "Pbcn", "property": "random alloy", "of": {"alloy": "Ni1-xCaxNb2O6", "x": 0.083}, "method": {"name": "r²SCAN+U (U = 2.4 eV on Ni) on a special quasirandom cell of 108 atoms, at 0 K and without the entropy of mixing; the gap is HSE06's without spin–orbit coupling, from that cell's highest filled level to its lowest empty one", "program": "The DFT code, and icet 4.0 for the arrangement", "known_error": "In our tests on 44 magnetic insulators of 3d metals, HSE06 missed the measured gap, mostly an edge of absorption, by 0.7 eV on average, and was usually too wide."}, "notes": ["The gap is that of one small arrangement, whose outermost levels may lie on a few atoms, so it can differ in a larger cell.", "In our tests two codes' mixing energies differed by up to 1.3 meV per atom, which here would be 0.15 eV in the interaction parameter.", "r²SCAN+U can choose the wrong magnetic order for an end member, or give one to a crystal that really has none.", "The cell holds a single Ca atom, so it shows an isolated impurity and no clusters.", "The distances are means over each shared site's 6 nearest atoms."], "structure": {"cell": {"a": 14.173, "b": 5.718, "c": 5.033}, "sites": [[{"Ni": 0.917, "Ca": 0.083}, "4c", 0, 0.158, 0.25], ["Nb", "8d", 0.1595, 0.3173, 0.7489], ["O", "8d", 0.0793, 0.1155, 0.9094], ["O", "8d", 0.0956, 0.3947, 0.4262], ["O", "8d", 0.2443, 0.3752, 0.078]], "relaxed_in": "r²SCAN+U", "starting_structure": "one between the relaxed NiNb2O6 and CaNb2O6, both begun in the structure of NiNb2O6, which is a measured one from the Crystallography Open Database"}, "values": {"band_gap_eV": 4.19, "mixing_energy_meV_per_atom": 5.8, "interaction_parameter_eV_per_shared_site": 0.679, "formation_energy_eV_per_atom": -2.693, "net_spin_moment_μB_per_atom": 0.2, "mean_sizes_of_spin_moments_in_atomic_spheres_μB": {"Ni": 1.71}, "density_g_per_cm3": 5.52, "volume_Å3_per_atom": 11.33, "volume_above_vegards_law_percent": 0.2, "mean_nearest_neighbour_distances_Å": {"Ni–O": 2.07, "Ca–O": 2.26}}, "ground_state": {"method": "r²SCAN+U", "program": "dft", "energy_above_hull_meV_per_atom": 6}, "notes_on_the_results": {"notes": ["CaNb2O6 keeps this space group, but differs much from NiNb2O6 in its atoms' places or its cell's shape, and the mixing energy and Vegard's law are taken from that form.", "The cell's spins were started in the ferromagnetic order that was found for NiNb2O6. No other start was tried, so a lower state may exist, and a real alloy's spins may be disordered. The mixing energy is taken from each end member's own lowest state, which for CaNb2O6 has no moments.", "The structure is the supercell's average, in NiNb2O6's symmetry, and the atoms lie up to 0.21 Å from its sites. A learned potential took the relaxation's first steps, and DFT finished it.", "The formation energy is relative to Ni's fitted energy, fcc Ca, bcc Nb and O₂'s fitted energy."]}, "run_times": {"this_property": ["The learned potential PET-OMat, first guess at the structure, which DFT may not use (36 atoms): 10 s on 4 vCPUs (AMD EPYC).", "r²SCAN+U single point, 5 runs (36 atoms, 24 k-points): from 15 s (light settings) to 40 s (spin-polarised, light settings) on 4 vCPUs (AMD EPYC), summing to 2.5 min.", "r²SCAN+U single point, 14 runs (spin-polarised): from 11 s (36 atoms, 24 k-points, light settings) to 77 s (36 atoms, 100 k-points) on 16 vCPUs, summing to 7.5 min.", "r²SCAN+U relaxation (36 atoms, 24 k-points, spin-polarised, 6 steps): 28 s on 16 vCPUs (Intel Xeon).", "r²SCAN+U single point with band energies (36 atoms, 100 k-points, bands at 49 k-points, spin-polarised): 2.1 min on 16 vCPUs (AMD EPYC).", "r²SCAN+U single point with band energies (36 atoms, 100 k-points, bands at 18 k-points, spin-polarised): 4 s on one H100 GPU.", "The learned potential PET-MAD, first guess at the structure, which DFT may not use (36 atoms): 15 s on 4 vCPUs (AMD EPYC).", "r²SCAN single point, 3 runs (36 atoms): from 12 s (24 k-points, spin-polarised) to 16 s (100 k-points) on 16 vCPUs (AMD EPYC), summing to 44 s.", "r²SCAN relaxation, 2 runs (36 atoms): 14 s (24 k-points, 6 steps) and 16 s (12 k-points, 8 steps) on 16 vCPUs (AMD EPYC).", "r²SCAN single point with band energies, 2 runs (36 atoms, 100 k-points): 17 s (bands at 11 k-points) and 28 s (bands at 48 k-points) on 16 vCPUs (AMD EPYC).", "The learned potential PET-OMat, relaxations of the shaken end members, with the choice of their supercell (108 atoms): 65 s on 4 vCPUs (AMD EPYC).", "icet and the learned potential PET-OMat, search for a special quasirandom structure, and its relaxation to start DFT from (108 atoms): 56 s on 4 vCPUs (AMD EPYC).", "r²SCAN+U relaxation (108 atoms, 12 k-points, spin-polarised, 4 steps): 3.2 min on 16 vCPUs (AMD EPYC).", "r²SCAN+U single point (108 atoms, 40 k-points, spin-polarised): 7.0 min on 16 vCPUs (AMD EPYC).", "r²SCAN+U single point with band energies, 4 runs (108 atoms, 40 k-points, spin-polarised): from 11 min (bands at 30 k-points) to 14 min (bands at 53 k-points) on 16 vCPUs (AMD EPYC), summing to 47 min.", "HSE06 single point with band energies (108 atoms, 4 k-points, bands at 3 k-points, spin-polarised): 7.5 min on 32 vCPUs (AMD EPYC).", "Together these used 23 vCPU-hours and 4 s of an H100.", "Its runs, timed or not, include those on its pure end members."]}}